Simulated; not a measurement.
{"formula": "Y4Bi2AsP", "space_group": "P2/m", "property": "optical response and colour of a metal", "method": {"name": "r²SCAN+rVV10", "program": "dft", "known_error": "In our tests on 21 metals, its reflectance near 633 nm missed the measured one by 4 percentage points in the median, but by 19 to 28 in copper, TiN and AuAl₂, and in an earlier test by 38 in VN."}, "notes": ["The spectrum is that of independent particles, without local fields or spin–orbit coupling. The free electrons' damping isn't calculated, but taken as 0.1 eV. The transitions between bands are smeared by 0.1 eV, and their lifetimes, which would smooth peaks and dips, are left out.", "A reflectance is a flat surface's at normal incidence, and the colour is that of its mirror reflection in daylight. They and ε are means over polarisations. The film is free-standing and has that mean ε, and the sunlight is AM1.5G. The sphere is far smaller than the wavelength, and a value for a range is a mean over photon energy. The dip is the lowest clear local minimum from 390 to 750 nm, and its place is only rough.", "The lowest plasmon is taken as the first energy at which ε₁ rises through zero with an ε₂ under 2, or under 5 if that zero is sharp. The strongest peak of energy loss can lie far higher. Over 8 eV ε₁ often grazes zero, so the plasmon can be many eV wide, and another zero could have counted. Its energy hasn't been tested against measurement."], "values": {"unscreened_plasma_energy_of_free_electrons_eV": 2.42, "least_unscreened_plasma_energy_over_polarisations_eV": 2.2, "polarisation_of_plasmon_and_onset": "in the direction in which the crystal conducts best", "lowest_plasmon_eV": 15.59, "interband_onset_eV": null, "reflectance_percent": {"450 nm": 38, "550 nm": 33, "633 nm": 34, "650 nm": 35}, "permittivity_at_633_nm": {"ε1": 7.0, "ε2": 9.4}, "dip_in_reflectance": {"wavelength_nm": 580, "reflectance_percent": 33}, "interband_ε2": {"0.5 eV": 4.1, "0.75 eV": 9.6, "1 eV": 10, "1.25 eV": 13, "1.5 eV": 12, "2 eV": 9.1, "3 eV": 13, "5 eV": 9.4}, "colour_CIELAB": {"L*": 65, "a*": 2, "b*": -5, "C*": 5}, "sunlight_absorbed_by_an_opaque_piece_percent": 61, "daylight_through_a_10_nm_film_percent": 43, "width_of_hyperbolic_range_eV": 0.0, "absorption_of_a_small_sphere_in_water_um2_per_um3": {"400 to 700 nm": 10, "700 to 1350 nm": 6.1}, "mean_interband_ε2_from_800_to_2500_nm": 10}, "structure": {"cell": {"a": 7.303, "b": 4.217, "c": 7.444, "beta": 109.07}, "sites": [["Y", "2m", 0.245, 0, 0.7256], ["Y", "2n", 0.2619, 0.5, 0.2762], ["Bi", "1a", 0, 0, 0], ["Bi", "1e", 0.5, 0.5, 0], ["As", "1f", 0, 0.5, 0.5], ["P", "1g", 0.5, 0, 0.5]], "relaxed_in": "r²SCAN+rVV10", "starting_structure": "a calculated one from the Alexandria database"}, "ground_state": {"method": "r²SCAN+rVV10", "program": "dft", "energy_above_hull_meV_per_atom": 41, "magnetic_order": "none"}, "notes_on_the_results": {"notes": ["The free electrons' plasma energy is 2.42 eV (2.5 along a, 2.5 along b and 2.2 perpendicular to the ab plane). The plasmon is given for light polarised in the direction in which the crystal conducts best. That polarisation's ε₁ first rises through zero at 0.52 eV, but with an ε₂ of 11 that is too damped to count as a plasmon. The lowest zero that is sharp, or has little loss, is the plasmon at 15.59 eV.", "Up to 8 eV, the mean ε₂ of the transitions between bands has local peaks of 13 at 1.4 eV and 14 at 3.2 eV. For light polarised in the direction in which the crystal conducts best, the ε₂ of the transitions between bands is already over 1 at 0.3 eV, the lowest energy that is looked at, so no onset is given. A clear window, in which it stays under 1 just above the plasmon, is looked for only where the plasmon lies under 5 eV.", "At 633 nm, by axis, ε is 5.2 + 6.9i along a, 5.3 + 6.9i along b and 11 + 14i perpendicular to the ab plane. Depending on the polarisation, the reflectance runs from 29 to 43%, a contrast of 14 points.", "Between 0.5 and 5 eV, a small sphere of it in water absorbs with its most prominent peak at 0.51 eV, where its cross-section for each volume is 7.5 μm² per μm³ and ε is −2.4 + 3.9i for the polarisation that absorbs most. By 5 eV that cross-section has risen further, to 46. The sphere's plasmon needs ε₁ near −3.5 and a small ε₂.", "From 5.26 eV to 5.37 eV, ε₁ is negative for one polarisation and positive for another. But to count as hyperbolic it has to be larger in size than ε₂ in both, and no such range is 0.05 eV wide. Within that stretch it comes nearest at 5.32 eV, where ε is −0.59 + 11i nearly perpendicular to the ab plane and 0.44 + 9.4i at 3° from a."]}, "run_times": {"this_property": ["r²SCAN+rVV10 single point with independent-particle optics (8 atoms, 250 k-points, 129 bands, k·p interpolation between the k-points): 36 s on 16 vCPUs (AMD EPYC)."]}}